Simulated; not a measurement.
{"formula": "Pd7SbP2", "space_group": "I4/mmm", "property": "optical response and colour of a metal", "method": {"name": "r²SCAN", "program": "dft", "known_error": "In our tests on 21 metals, its reflectance near 633 nm missed the measured one by 4 percentage points in the median, but by 19 to 28 in copper, TiN and AuAl₂, and in an earlier test by 38 in VN."}, "notes": ["The spectrum is that of independent particles, without local fields or spin–orbit coupling. The free electrons' damping isn't calculated, but taken as 0.1 eV. The transitions between bands are smeared by 0.1 eV, and their lifetimes, which would smooth peaks and dips, are left out.", "A reflectance is a flat surface's at normal incidence, and the colour is that of its mirror reflection in daylight. They and ε are means over polarisations. The film is free-standing and has that mean ε, and the sunlight is AM1.5G. The sphere is far smaller than the wavelength, and a value for a range is a mean over photon energy. The dip is the lowest clear local minimum from 390 to 750 nm, and its place is only rough.", "The lowest plasmon is taken as the first energy at which ε₁ rises through zero with an ε₂ under 2, or under 5 if that zero is sharp. The strongest peak of energy loss can lie far higher. Over 8 eV ε₁ often grazes zero, so the plasmon can be many eV wide, and another zero could have counted. Its energy hasn't been tested against measurement."], "values": {"unscreened_plasma_energy_of_free_electrons_eV": 4.46, "least_unscreened_plasma_energy_over_polarisations_eV": 2.17, "polarisation_of_plasmon_and_onset": "across c", "lowest_plasmon_eV": 16.56, "interband_onset_eV": null, "reflectance_percent": {"450 nm": 40, "550 nm": 50, "633 nm": 53, "650 nm": 54}, "permittivity_at_633_nm": {"ε1": -3.2, "ε2": 14}, "dip_in_reflectance": {"wavelength_nm": 440, "reflectance_percent": 39}, "interband_ε2": {"0.5 eV": 47, "0.75 eV": 68, "1 eV": 43, "1.25 eV": 21, "1.5 eV": 18, "2 eV": 14, "3 eV": 12, "5 eV": 7.4}, "plasmonic_quality_−ε1/ε2_at_633_nm": 0.22, "colour_CIELAB": {"L*": 76, "a*": -1, "b*": 9, "C*": 9}, "sunlight_absorbed_by_an_opaque_piece_percent": 40, "daylight_through_a_10_nm_film_percent": 32, "width_of_hyperbolic_range_eV": 0.0, "absorption_of_a_small_sphere_in_water_um2_per_um3": {"400 to 700 nm": 20, "700 to 1350 nm": 6.1}, "mean_interband_ε2_from_800_to_2500_nm": 40}, "structure": {"cell": {"a": 4.006, "c": 19.51}, "sites": [["Pd", "2a", 0, 0, 0], ["Pd", "4d", 0, 0.5, 0.25], ["Pd", "8g", 0, 0.5, 0.1071], ["Sb", "2b", 0, 0, 0.5], ["P", "4e", 0, 0, 0.1739]], "relaxed_in": "r²SCAN", "starting_structure": "a calculated one from the Alexandria database"}, "ground_state": {"method": "r²SCAN", "program": "dft", "energy_above_hull_meV_per_atom": 20, "magnetic_order": "none"}, "notes_on_the_results": {"notes": ["The free electrons' plasma energy is 4.46 eV (5.2 across c and 2.2 along c). The plasmon is given for light polarised across c, where the crystal conducts best. That polarisation's ε₁ first rises through zero at 2.67 eV, but with an ε₂ of 9.3 that is too damped to count as a plasmon. The lowest zero that is sharp, or has little loss, is the plasmon at 16.56 eV.", "Up to 8 eV, the mean ε₂ of the transitions between bands has local peaks of 77 at 0.8 eV and 13 at 3.1 eV. For light polarised across c, the ε₂ of the transitions between bands is already over 1 at 0.3 eV, the lowest energy that is looked at, so no onset is given. A clear window, in which it stays under 1 just above the plasmon, is looked for only where the plasmon lies under 5 eV.", "At 633 nm, depending on the polarisation, it reflects 51% across c and 57% along c, a contrast of 6 points.", "Between 0.5 and 5 eV, a small sphere of it in water absorbs with its most prominent peak at 2.68 eV, where its cross-section for each volume is 26 μm² per μm³ and ε is 0.15 + 9.2i for the polarisation that absorbs most. By 5 eV that cross-section has risen further, to 62. The sphere's plasmon needs ε₁ near −3.5 and a small ε₂.", "From 4.45 eV to 5.32 eV, ε₁ is negative for one polarisation and positive for another, and that is the widest of several such stretches. But to count as hyperbolic it has to be larger in size than ε₂ in both, and no such range is 0.05 eV wide. Within that stretch it comes nearest at 4.90 eV, where ε is −0.89 + 7.3i across c and 1.0 + 8.2i along c."]}, "run_times": {"this_property": ["r²SCAN single point with independent-particle optics (10 atoms, 512 k-points, 163 bands, k·p interpolation between the k-points): 2.6 min on 4 vCPUs (AMD EPYC)."]}}